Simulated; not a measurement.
{"material": "amorphous Ta₁O₁.₅₂N₀.₆₅ on monolayer MoS₂", "family": "amorphous insulators on monolayer channels", "design": {"channel": "MoS2", "host": "Ta", "guest": null, "share": 0.5, "nitrogen": 0.3}, "what": "one periodic stack of amorphous Ta₁O₁.₅₂N₀.₆₅ and monolayer MoS₂, with two interfaces", "formula": "Mo12Ta35H8N23O57S24", "method": "A stack is periodic, with one perfect trigonal prismatic sheet of 12 formula units between the two faces of a film of the insulator. The film was melted and quenched alone by the learned potential PET-MAD, with every mass set to 25 u, and four hydrogens on each face, which extra anions balance (two H₂O in an oxide). Restraints kept it within 21 Å, the anions apart, and each hydrogen on an anion near its face. That potential, with D3's dispersion, laid the sheet on the film and set the stack's height. Then r²SCAN+rVV10 relaxed its atoms for up to about eight steps at Γ, and r²SCAN at one other k-point lined up the sheet and the film's middle by the potentials at their atoms. The insulator's edges are medians over 6 cells of the glass alone, which PET-MAD quenched and r²SCAN relaxed. They are from PBE0 with 1/ε∞ of exact exchange, in one snapshot of PET-MAD's zero-point and 300 K vibrations. The sheet is cut from the 2H crystal, as r²SCAN+rVV10 relaxes that. Its edges are the free sheet's in HSE06, each moved as spin–orbit coupling moves r²SCAN's. The code is our DFT code, but for the crystal, the spin–orbit shifts and the glass's ε∞, which are VASP's.", "check_against_measurements": {"summary": "This method failed its check, against 20 barriers for holes by photoemission on MoS₂ and WS₂ of one or more layers. A change of insulator was 1.31 eV off (root mean square), where 0.5 was allowed and predicting no change gives 1.28. The values were 1.0 eV off, and the worst, one each of TiO₂ and ZnO, 2.5 eV. Three changes of channel on silica were 0.95 eV off, against 0.57. Six conduction edges by internal photoemission were from 0.4 eV too low to 1.4 eV too high. These figures are from before hydrogen was tethered to the anions in the melt. The channel's gap, which the barrier for electrons subtracts, is unchecked, as are the density, the permittivity and the bonds.", "properties": {}}, "caveats": ["The barriers rest on the dipoles of the film's faces, which the potential and the assumed amount of hydrogen set, and the standard errors leave that out. The potential feels no long-range field, and nothing keeps a film unpolarised. So a stack's barriers are for the film's middle, between faces whose own can differ by 2 eV. An insulator that is grown on a sheet may meet it quite differently, and its screening of the sheet's gap isn't included.", "A stack has a gap if r²SCAN gives it over 0.3 eV at its one k-point. The others are averaged in, and the mean is unsound if they are the majority.", "By our own rule, a cell is partly crystallised if its cations' strongest Bragg peak is over half a perfect crystal's. Glassy ones have 0.15 to 0.4 of it, and some lie between.", "The hybrid's gaps of these glasses can miss those of real films by about 2 eV either way. Silica's is 9.9 eV against a measured 8.9 (Afanas'ev and Stesmans, 2000).", "The quick quench leaves defects in some films, such as molecules of water, or silicon with under four anions."], "this_stack": {"electron_barrier_ev": 0.085, "hole_barrier_ev": 1.638, "r2scan_gap_at_one_k_point_ev": 0.643}, "mean_of_all_stacks": {"electron_barrier_ev": 0.726, "hole_barrier_ev": 0.997, "percent_with_a_gap": 93.75}, "partly_crystallised": false, "strongest_bragg_peak_of_the_cations": 0.333, "closest_pair_across_without_hydrogen": {"atoms": "S–O", "angstrom": 2.87}, "hydrogens_on_no_anion": 0, "quench_ps": 14.4, "structure_from_learned_potential": {"lattice_angstrom": [[11.0, 0.0, 0.0], [-5.5, 9.526, 0.0], [0.0, 0.0, 26.55]], "sites_fractional": [["Mo", 0.1641, 0.6642, 0.0645], ["S", 0.8296, 0.3325, 0.0057], ["S", 0.8305, 0.3316, 0.1224], ["Mo", 0.329, 0.9961, 0.0644], ["S", 0.9976, 0.664, 0.006], ["S", 0.9977, 0.6647, 0.1231], ["Mo", 0.1638, 0.1638, 0.0635], ["S", 0.8296, 0.8296, 0.0055], ["S", 0.8304, 0.8322, 0.1227], ["Mo", 0.3293, 0.4971, 0.0641], ["S", 0.9972, 0.1645, 0.0048], ["S", 0.9982, 0.164, 0.1215], ["Mo", 0.4962, 0.8309, 0.0641], ["S", 0.1644, 0.4985, 0.0053], ["S", 0.1633, 0.4971, 0.1227], ["Mo", 0.4949, 0.3298, 0.0649], ["S", 0.1635, 0.9965, 0.0055], ["S", 0.1633, 0.9981, 0.1227], ["Mo", 0.6625, 0.6644, 0.0647], ["S", 0.3306, 0.3315, 0.0056], ["S", 0.3281, 0.3303, 0.1228], ["Mo", 0.8304, 0.9978, 0.0635], ["S", 0.4965, 0.6642, 0.0059], ["S", 0.495, 0.6637, 0.1224], ["Mo", 0.6632, 0.1645, 0.064], ["S", 0.3296, 0.8304, 0.0058], ["S", 0.3304, 0.831, 0.1229], ["Mo", 0.8306, 0.4984, 0.0646], ["S", 0.4951, 0.1634, 0.0065], ["S", 0.4962, 0.1629, 0.1231], ["Mo", 0.9972, 0.8305, 0.0643], ["S", 0.6614, 0.4967, 0.0071], ["S", 0.6629, 0.4976, 0.1233], ["Mo", 0.9976, 0.3312, 0.0637], ["S", 0.6628, 0.9978, 0.0053], ["S", 0.6644, 0.999, 0.1221], ["O", 0.4468, 0.8721, 0.6005], ["O", 0.0755, 0.8336, 0.7174], ["Ta", 0.51, 0.7507, 0.2923], ["N", 0.6066, 0.5177, 0.4372], ["O", 0.6104, 0.3383, 0.2358], ["Ta", 0.4752, 0.2153, 0.8189], ["O", 0.5179, 0.174, 0.6014], ["Ta", 0.4629, 0.057, 0.7204], ["O", 0.0238, 0.6248, 0.3568], ["O", 0.9685, 0.0933, 0.8704], ["Ta", 0.0144, 0.9654, 0.7156], ["O", 0.8401, 0.4616, 0.682], ["Ta", 0.8058, 0.9728, 0.3401], ["O", 0.9854, 0.1649, 0.5886], ["O", 0.1428, 0.0282, 0.4513], ["O", 0.8005, 0.1066, 0.779], ["N", 0.5431, 0.9236, 0.7107], ["O", 0.8791, 0.1962, 0.2148], ["Ta", 0.4372, 0.9697, 0.3481], ["O", 0.6955, 0.4064, 0.3717], ["Ta", 0.2799, 0.3877, 0.3098], ["N", 0.7261, 0.2146, 0.4434], ["O", 0.6321, 0.9564, 0.3197], ["O", 0.2461, 0.3119, 0.6963], ["O", 0.3972, 0.491, 0.7558], ["Ta", 0.4302, 0.4889, 0.4637], ["O", 0.871, 0.4883, 0.459], ["O", 0.44, 0.3744, 0.6262], ["Ta", 0.4922, 0.3081, 0.5631], ["Ta", 0.6476, 0.5667, 0.3645], ["O", 0.1839, 0.7097, 0.435], ["N", 0.7624, 0.5723, 0.3005], ["Ta", 0.3582, 0.7791, 0.4729], ["N", 0.688, 0.5197, 0.5914], ["O", 0.2484, 0.7111, 0.6774], ["Ta", 0.5766, 0.6066, 0.5868], ["N", 0.808, 0.2366, 0.8887], ["O", 0.6362, 0.5158, 0.7083], ["Ta", 0.4507, 0.4683, 0.6893], ["Ta", 0.7568, 0.0568, 0.7111], ["Ta", 0.6389, 0.3401, 0.4427], ["O", 0.0171, 0.3705, 0.5083], ["O", 0.5536, 0.539, 0.8801], ["Ta", 0.381, 0.9918, 0.573], ["Ta", 0.1206, 0.9567, 0.5209], ["O", 0.7976, 0.5402, 0.9062], ["O", 0.2159, 0.2092, 0.3484], ["N", 0.359, 0.939, 0.5055], ["O", 0.4158, 0.5658, 0.2726], ["O", 0.8268, 0.9242, 0.7197], ["N", 0.4563, 0.4817, 0.5353], ["Ta", 0.1396, 0.8017, 0.6512], ["N", 0.1734, 0.4324, 0.6119], ["Ta", 0.1517, 0.6191, 0.3053], ["Ta", 0.6828, 0.3463, 0.3002], ["O", 0.9367, 0.7354, 0.639], ["Ta", 0.9361, 0.7273, 0.3169], ["O", 0.0771, 0.7458, 0.2742], ["N", 0.6098, 0.834, 0.2306], ["O", 0.1132, 0.1022, 0.7616], ["O", 0.2609, 0.6461, 0.5289], ["O", 0.7907, 0.9819, 0.4109], ["Ta", 0.2401, 0.3068, 0.7765], ["Ta", 0.6798, 0.3735, 0.7273], ["O", 0.9407, 0.221, 0.6882], ["O", 0.9105, 0.89, 0.3143], ["O", 0.3171, 0.1518, 0.5397], ["N", 0.1754, 0.4665, 0.3338], ["Ta", 0.4364, 0.7826, 0.6617], ["N", 0.9367, 0.3781, 0.8686], ["N", 0.5549, 0.2294, 0.8842], ["O", 0.1025, 0.3338, 0.8032], ["Ta", 0.8586, 0.5449, 0.6191], ["O", 0.9659, 0.9617, 0.5413], ["O", 0.5551, 0.8466, 0.4917], ["O", 0.0787, 0.062, 0.6567], ["Ta", 0.0906, 0.2561, 0.6469], ["N", 0.4881, 0.9346, 0.4124], ["N", 0.4075, 0.0341, 0.7865], ["O", 0.8804, 0.4141, 0.573], ["Ta", 0.9839, 0.2993, 0.2639], ["Ta", 0.9928, 0.6606, 0.4325], ["N", 0.3519, 0.7851, 0.309], ["O", 0.842, 0.3404, 0.2972], ["N", 0.7547, 0.0937, 0.5253], ["O", 0.5478, 0.1555, 0.3206], ["O", 0.4596, 0.2021, 0.4228], ["N", 0.636, 0.3221, 0.5157], ["O", 0.0711, 0.6312, 0.6059], ["O", 0.6734, 0.1932, 0.7094], ["Ta", 0.816, 0.2886, 0.5104], ["Ta", 0.76, 0.3792, 0.8692], ["Ta", 0.2717, 0.1439, 0.4033], ["N", 0.4905, 0.6383, 0.652], ["Ta", 0.1064, 0.5028, 0.5634], ["Ta", 0.6637, 0.0107, 0.4517], ["O", 0.7429, 0.0007, 0.6354], ["O", 0.471, 0.4384, 0.3412], ["O", 0.3202, 0.9735, 0.6715], ["Ta", 0.9221, 0.201, 0.8379], ["O", 0.299, 0.3109, 0.4415], ["N", 0.343, 0.2752, 0.8253], ["N", 0.1813, 0.9055, 0.5866], ["O", 0.075, 0.5064, 0.2484], ["O", 0.9195, 0.1514, 0.3193], ["O", 0.4792, 0.2519, 0.7209], ["O", 0.8742, 0.7117, 0.3919], ["O", 0.2815, 0.9897, 0.3649], ["O", 0.6956, 0.7919, 0.5676], ["O", 0.384, 0.619, 0.4416], ["O", 0.6341, 0.7334, 0.3441], ["O", 0.0226, 0.7732, 0.4912], ["N", 0.1639, 0.2936, 0.2524], ["Ta", 0.816, 0.9991, 0.5724], ["N", 0.6846, 0.3696, 0.7986], ["H", 0.5984, 0.7754, 0.1994], ["H", 0.671, 0.9379, 0.2225], ["H", 0.1753, 0.2396, 0.2234], ["H", 0.6175, 0.3919, 0.2059], ["H", 0.5284, 0.1643, 0.9144], ["H", 0.5481, 0.6004, 0.8557], ["H", 0.7232, 0.5644, 0.9042], ["H", 0.4725, 0.448, 0.8731]]}, "structure_after_r2scan": {"lattice_angstrom": [[11.0, 0.0, 0.0], [-5.5, 9.526, 0.0], [0.0, 0.0, 26.55]], "sites_fractional": [["Mo", 0.1409, 0.6531, 0.0626], ["S", 0.8072, 0.3223, 0.0031], ["S", 0.8083, 0.3211, 0.1207], ["Mo", 0.3069, 0.9859, 0.0625], ["S", 0.9751, 0.6535, 0.0037], ["S", 0.9745, 0.6541, 0.1214], ["Mo", 0.1408, 0.1532, 0.061], ["S", 0.8073, 0.8192, 0.003], ["S", 0.8082, 0.8216, 0.1206], ["Mo", 0.307, 0.4866, 0.0619], ["S", 0.9741, 0.1539, 0.002], ["S", 0.9756, 0.1531, 0.1195], ["Mo", 0.4745, 0.821, 0.0622], ["S", 0.141, 0.4874, 0.0031], ["S", 0.1398, 0.4849, 0.1209], ["Mo", 0.4735, 0.32, 0.0626], ["S", 0.141, 0.9855, 0.0029], ["S", 0.1404, 0.9875, 0.1207], ["Mo", 0.6405, 0.6541, 0.0624], ["S", 0.3087, 0.321, 0.0028], ["S", 0.3057, 0.3191, 0.1207], ["Mo", 0.8082, 0.9875, 0.0612], ["S", 0.4742, 0.6541, 0.0033], ["S", 0.473, 0.6533, 0.1208], ["Mo", 0.6416, 0.1547, 0.062], ["S", 0.3071, 0.8196, 0.0036], ["S", 0.3078, 0.82, 0.1214], ["Mo", 0.8078, 0.4877, 0.0624], ["S", 0.4729, 0.1529, 0.0042], ["S", 0.4742, 0.153, 0.1211], ["Mo", 0.9743, 0.82, 0.0621], ["S", 0.6396, 0.4867, 0.0043], ["S", 0.6406, 0.4872, 0.1215], ["Mo", 0.974, 0.32, 0.0615], ["S", 0.6409, 0.9878, 0.0028], ["S", 0.6427, 0.9888, 0.1203], ["O", 0.4703, 0.8934, 0.5968], ["O", 0.0995, 0.8499, 0.7165], ["Ta", 0.5142, 0.7504, 0.2928], ["N", 0.6254, 0.5345, 0.4414], ["O", 0.6198, 0.3399, 0.2402], ["Ta", 0.4826, 0.2165, 0.8171], ["O", 0.5139, 0.1888, 0.6065], ["Ta", 0.4748, 0.0566, 0.7196], ["O", 0.0286, 0.6258, 0.3593], ["O", 0.9696, 0.0887, 0.8704], ["Ta", 0.0224, 0.9694, 0.715], ["O", 0.8338, 0.453, 0.6787], ["Ta", 0.8089, 0.9726, 0.3396], ["O", 0.0025, 0.1761, 0.5877], ["O", 0.1442, 0.0221, 0.45], ["O", 0.812, 0.1055, 0.7775], ["N", 0.5562, 0.925, 0.7097], ["O", 0.8882, 0.2155, 0.2131], ["Ta", 0.4417, 0.9712, 0.3496], ["O", 0.6841, 0.403, 0.3746], ["Ta", 0.2807, 0.3905, 0.3147], ["N", 0.7281, 0.2138, 0.4435], ["O", 0.6317, 0.9539, 0.3201], ["O", 0.2596, 0.3132, 0.6955], ["O", 0.39, 0.5042, 0.7535], ["Ta", 0.4374, 0.4869, 0.4658], ["O", 0.8703, 0.4849, 0.4614], ["O", 0.4629, 0.4029, 0.6257], ["Ta", 0.5109, 0.3255, 0.5577], ["Ta", 0.6523, 0.5696, 0.3684], ["O", 0.1863, 0.703, 0.437], ["N", 0.7672, 0.5738, 0.3043], ["Ta", 0.3631, 0.7887, 0.4766], ["N", 0.7003, 0.5237, 0.5837], ["O", 0.2564, 0.7082, 0.6735], ["Ta", 0.5864, 0.6136, 0.5864], ["N", 0.8023, 0.231, 0.8859], ["O", 0.6338, 0.5178, 0.7105], ["Ta", 0.4555, 0.485, 0.6883], ["Ta", 0.7673, 0.057, 0.7091], ["Ta", 0.6353, 0.3507, 0.4516], ["O", 0.0361, 0.38, 0.5074], ["O", 0.5501, 0.5379, 0.88], ["Ta", 0.3855, 0.009, 0.5795], ["Ta", 0.1427, 0.96, 0.52], ["O", 0.7972, 0.5434, 0.9056], ["O", 0.2237, 0.21, 0.3487], ["N", 0.3326, 0.9296, 0.5108], ["O", 0.4224, 0.5637, 0.2757], ["O", 0.8321, 0.9213, 0.7179], ["N", 0.4555, 0.4929, 0.5376], ["Ta", 0.1431, 0.7968, 0.6511], ["N", 0.1862, 0.4414, 0.6157], ["Ta", 0.1564, 0.6236, 0.3075], ["Ta", 0.6927, 0.348, 0.3049], ["O", 0.9384, 0.7253, 0.643], ["Ta", 0.9418, 0.7296, 0.3201], ["O", 0.0833, 0.7464, 0.2773], ["N", 0.6166, 0.8299, 0.2308], ["O", 0.1125, 0.1098, 0.7605], ["O", 0.2729, 0.6529, 0.5328], ["O", 0.7994, 0.9876, 0.4097], ["Ta", 0.2433, 0.3152, 0.7748], ["Ta", 0.6797, 0.3738, 0.726], ["O", 0.9505, 0.2291, 0.6883], ["O", 0.9172, 0.8919, 0.3159], ["O", 0.3252, 0.1511, 0.5401], ["N", 0.1703, 0.4632, 0.3366], ["Ta", 0.4468, 0.7969, 0.6571], ["N", 0.9333, 0.372, 0.8714], ["N", 0.552, 0.2318, 0.8836], ["O", 0.106, 0.3367, 0.8058], ["Ta", 0.8628, 0.5407, 0.6161], ["O", 0.9863, 0.9679, 0.5427], ["O", 0.5549, 0.865, 0.4965], ["O", 0.0852, 0.0665, 0.6566], ["Ta", 0.0998, 0.2622, 0.6471], ["N", 0.4876, 0.9333, 0.4142], ["N", 0.4174, 0.034, 0.7856], ["O", 0.8951, 0.4107, 0.5735], ["Ta", 0.9926, 0.3077, 0.2638], ["Ta", 0.9975, 0.659, 0.4356], ["N", 0.3565, 0.7839, 0.3109], ["O", 0.8575, 0.3523, 0.302], ["N", 0.7833, 0.0952, 0.5199], ["O", 0.5583, 0.1562, 0.3227], ["O", 0.464, 0.2025, 0.4253], ["N", 0.6521, 0.3006, 0.5221], ["O", 0.0734, 0.6339, 0.6027], ["O", 0.6815, 0.1931, 0.7108], ["Ta", 0.8306, 0.2892, 0.5078], ["Ta", 0.7632, 0.3815, 0.8686], ["Ta", 0.2785, 0.1471, 0.4054], ["N", 0.508, 0.6581, 0.6505], ["Ta", 0.1174, 0.5043, 0.5638], ["Ta", 0.6726, 0.0176, 0.4514], ["O", 0.762, 0.0097, 0.6338], ["O", 0.4652, 0.4537, 0.3526], ["O", 0.3445, 0.9659, 0.6656], ["Ta", 0.9245, 0.1975, 0.8379], ["O", 0.2984, 0.3096, 0.4428], ["N", 0.3508, 0.2787, 0.8194], ["N", 0.1828, 0.9132, 0.5927], ["O", 0.0865, 0.515, 0.2493], ["O", 0.918, 0.1491, 0.3156], ["O", 0.4844, 0.2457, 0.7194], ["O", 0.883, 0.7155, 0.3942], ["O", 0.2867, 0.9913, 0.3649], ["O", 0.7088, 0.7979, 0.5652], ["O", 0.3946, 0.6231, 0.4482], ["O", 0.6436, 0.7384, 0.3434], ["O", 0.0286, 0.771, 0.4936], ["N", 0.1725, 0.3015, 0.2544], ["Ta", 0.838, 0.0038, 0.5704], ["N", 0.688, 0.3708, 0.7976], ["H", 0.6124, 0.7687, 0.2013], ["H", 0.665, 0.9326, 0.2204], ["H", 0.1895, 0.251, 0.2256], ["H", 0.6224, 0.4008, 0.2136], ["H", 0.5346, 0.1656, 0.9132], ["H", 0.5498, 0.6011, 0.855], ["H", 0.719, 0.5622, 0.9045], ["H", 0.4736, 0.446, 0.8703]]}, "definitions": "The barrier for holes is the channel's valence edge less the insulator's, and that for electrons is the insulator's conduction edge less the channel's. By our own rule, the glass's valence edge passes over one filled level for every 20 anions, which in oxides usually puts it 0.2 to 0.7 eV under the highest, and with nitrogen can put it further. Its conduction edge passes over up to as many empty levels that are spread over fewer than ten atoms.", "run_times": ["r²SCAN and HSE06 on the channel in our DFT code, 2 runs (3 to 12 atoms): 8 to 30 s each on 16 vCPUs (AMD EPYC, Intel Xeon).", "melt, quench and vibrations of the glass with PET-MAD, 6 runs (98 atoms): 1,614 to 2,679 s each on 4 vCPUs (AMD EPYC).", "r²SCAN relaxation of the glass in our DFT code, 6 runs (98 atoms): 198 to 735 s each on 16 vCPUs (AMD EPYC, Intel Xeon).", "levels of the glass in our DFT code, once with HSE06 and twice with dielectric-dependent PBE0, 6 runs (98 atoms): 195 to 745 s each on 16 vCPUs (AMD EPYC, Intel Xeon).", "melt and quench of the film with PET-MAD, 16 runs (123 atoms): 758 to 1,588 s each on 4 vCPUs (AMD EPYC, Intel Xeon).", "relaxation of the sheet on the film with PET-MAD and D3, 16 runs (159 atoms): 485 to 645 s each on 4 vCPUs (AMD EPYC).", "r²SCAN+rVV10 relaxation of the stack in our DFT code, 16 runs (159 atoms): 63 to 234 s each on 16 vCPUs (AMD EPYC, Intel Xeon)."]}